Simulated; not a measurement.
{"formula": "NdPtGa", "space_group": "Pnma", "property": "surface energy and work function", "of": {"face": "(0 0 1)", "termination": "Nd, with Pt at 0.78 Å beneath it as cut"}, "method": {"name": "r²SCAN on a slab", "program": "our DFT code", "known_error": "In our r²SCAN tests, work functions were 0.2 eV too low on average and up to 0.7 (37 faces of 16 crystals), and five elements' mean surface energies within 21% of measurement; compounds' are untested."}, "notes": ["The surface stress is rough: in our test on one face of a metal, it went from 0.8 to 1.9 N/m with the mesh and the thickness.", "The cut breaks 18.6 Nd–Ga (3.13 to 3.14 Å), 12.4 Nd–Pt (3.09 Å), 6.2 Nd–Nd (3.68 Å) and 6.2 Pt–Ga (2.66 Å) bonds per nm², for the two new faces together.", "The slab is bare and stoichiometric. A learned potential (PET-OMat) chose its cut and starting positions, from which r²SCAN relaxed it. A reconstruction may have been missed, and no other thickness was tried.", "The values leave out spin–orbit coupling.", "The remaining notes are on the crystal's structure and ground state.", "Nd is calculated as trivalent, with its 4f electrons held in the core, so their moment and levels are left out. Its PAW file is pslibrary's, regenerated with an added f projector that was set by agreement with VASP.", "The ground state's values with spin–orbit coupling are our DFT code's without it, plus the changes that VASP finds in r²SCAN, since our DFT code can't add it with our PAW files that hold 4f electrons in the core."], "caution": "The crystal's structure or ground state is in some doubt; see the notes after the results.", "structure": {"cell": {"a": 7.179, "b": 4.482, "c": 7.735}, "sites": [["Nd", "4c", 0.0176, 0.25, 0.1973], ["Pt", "4c", 0.2856, 0.25, 0.9037], ["Ga", "4c", 0.1693, 0.25, 0.5767]], "relaxed_in": "r²SCAN", "starting_structure": "a calculated one from the Materials Project", "slab": {"atoms": 24, "thickness_A": 15.5, "surface_cell": {"a": 4.48, "b": 7.18, "gamma": 90.0}}}, "values": {"surface_energy_J_per_m2": 1.47, "work_function_eV": 2.91, "tensile_surface_stress_averaged_over_directions_N_per_m": 2.1, "outer_atoms_move_out_from_slab_middle_A": {"Nd": -0.12}}, "ground_state": {"method": "r²SCAN", "program": "our DFT code", "energy_above_hull_meV_per_atom": 0, "magnetic_order_without_4f_moments": "none"}, "notes_on_the_results": {"notes": ["Another cut of this face gives 1.43 J/m².", "The remaining notes are on the crystal's structure and ground state.", "Learned potentials relaxed some other structures of this formula and put them higher, and DFT didn't calculate them, so one may still be lower."]}, "run_times": {"this_property": ["The learned potential PET-OMat, first guess at the structure, which DFT may not use (12 atoms): 8 s on 4 vCPUs (AMD EPYC).", "The learned potential PET-OMat, screening and relaxations of candidate slabs, 3 runs (at most 112 atoms): from 45 s (1 face) to 4.4 min (13 faces) on 16 vCPUs (AMD EPYC), summing to 6.1 min.", "Our DFT code, r²SCAN relaxation in a fixed cell, 4 runs (24 atoms, cell with vacuum): from 27 s (45 k-points, 5 steps) to 51 s (36 k-points, 6 steps) on 16 vCPUs, summing to 2.7 min.", "Our DFT code, r²SCAN single point, 7 runs: from 21 s (12 atoms, 1,014 k-points) to 75 s (24 atoms, 104 k-points, cell with vacuum) on 16 vCPUs, summing to 4.6 min.", "Together these used 3.6 vCPU-hours.", "These runs were for 4 cuts of its faces together."]}}